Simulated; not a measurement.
{"formula": "MgCoBO4", "space_group": "Pnma", "property": "point defect", "of": {"defect": "interstitial B"}, "method": {"name": "r²SCAN supercell at one k-point, searched from several starting structures in PBEsol, corrected for its size, and set against HSE06's band edges", "program": "VASP 6.6.1, with our DFT code for the band edges and the permittivity, and pydefect 0.10.1 for the correction"}, "notes": ["Charges from +3 to +1 were calculated, in a supercell of 112 atoms whose images lie 10.3 Å apart. There, at one mean-value k-point, away from Γ, VASP relaxed nine defect structures with PBEsol, and then, with r²SCAN, the best at each charge that the defect held. A relaxation stops, often at its first step in the second functional, once it is predicted to gain under 4 meV more in the first or 8 meV in the second, and that gain is counted. One that runs out of steps may have up to 50 meV left. The size correction (after Kumagai and Oba) uses a static permittivity of 6.6 to 9.0 by axis.", "Each charge's spin was chosen at a k-point that splits degenerate levels, and in PBEsol unless another came close there, so a higher one may be the true one. Only its likeliest places were calculated, so a lower one may have been missed. Only the nearest neighbours are listed, so longer bonds may be left out. The host's Co may turn high-spin beside a defect, which wasn't sought, so lower states may have been missed.", "The remaining notes are on the crystal's structure and ground state.", "The gap in r²SCAN is typically 20 to 30% too narrow, by our tests."], "caution": "Some of these results are doubtful; see the notes after them.", "structure": {"cell": {"a": 9.837, "b": 5.682, "c": 4.319}, "sites": [["Mg", "4c", 0.2264, 0.25, 0.4898], ["Co", "4a", 0, 0, 0], ["B", "4c", 0.414, 0.25, 0.9151], ["O", "4c", 0.0532, 0.25, 0.7426], ["O", "4c", 0.4173, 0.25, 0.2526], ["O", "8d", 0.1501, 0.5398, 0.2782]], "relaxed_in": "r²SCAN", "starting_structure": "a guess, made by putting other elements into another crystal's structure, and relaxing or resizing it with learned potentials"}, "values": {"stable_charges": null, "transition_levels": null, "formation_energy_with_fermi_level_at_valence_band_top_eV": null, "formation_energy_with_fermi_level_in_mid_gap_eV": null}, "ground_state": {"method": "r²SCAN", "program": "our DFT code", "energy_above_hull_meV_per_atom": 0, "magnetic_order": "none"}, "notes_on_the_results": {"notes": ["The band edges are HSE06's, by our DFT code, 4.4 eV apart. Aligned by the mean electrostatic potential, HSE06's valence-band top lies 1.58 eV below r²SCAN's, and its conduction-band bottom 0.76 eV above r²SCAN's, whose gap is 2.07 eV with the supercell's settings. Unless it is said below, a deep level stays put while those edges move, so its depth changes by that edge's shift.", "The defect's levels aren't settled, since at a charge of +1 a run didn't finish or didn't settle.", "The study goes on without counting those runs of the defect, so none of the numbers below is settled. As the Fermi level rises through the gap, the defect's charge goes from +3 to +2, then +1, then 0. (+3/+2) lies 0.93 eV above the valence-band top and 3.47 eV below the conduction-band bottom. (+2/+1) isn't settled: at a charge of +1, a state that holds its electron may be missing. (+1/0) isn't settled: at a charge of +1, a state that holds its electron may be missing. It isn't known whether the defect can turn negative.", "At a charge of +3, it has 3 O at 1.33 to 1.43 Å, and one Mg atom has moved 1.5 Å away from it. At a charge of +2, with three unpaired electrons and 89% of the atoms' spin on one Co, it has 3 O at 1.34 to 1.43 Å.", "Formation energy, not settled: 4.10 eV with the Fermi level in mid-gap (−1.23 eV at the valence-band top and 8.01 eV or less at the conduction-band bottom), under the conditions of growth that favour the defect most, with a chemical potential, counted from the element at 0 K, of −4.28 eV for B, in equilibrium with solid Mg₂B₂O₅ from the Materials Project, solid Co₃O₄ from the Materials Project and solid MgB₄O₇ from the Materials Project. Under the conditions that favour it least, it costs 0.87 eV more. Where the energy is below zero, the defect would form until it had moved the Fermi level.", "At a charge of +1 at least one starting structure didn't settle, or rearranged the whole cell, and is left out.", "These further numbers aren't settled. By r²SCAN's own states, at +3, +2 and +1, (+2/+1) lies 1.34 eV inside the conduction band."], "on_the_method": {"known_error": "This sort of defect wasn't checked systematically, but donors' levels deeper than 0.1 eV were 0.4 eV from measured ones on average, and anion vacancies' 0.6 eV; formation energies were 0.5 eV off for Schottky and Frenkel pairs, nearly all in halides, and a like calculation of neutral oxygen vacancies was 0.8 eV off."}}, "run_times": {"this_property": ["Our DFT code, r²SCAN single point (28 atoms, 40 k-points): 10 s on 4 vCPUs (Intel Xeon).", "Our DFT code, HSE06 single point with band energies (28 atoms, 48 k-points, bands at 2 k-points): 2.0 min on 16 vCPUs (Intel Xeon).", "Our DFT code, r²SCAN single point with band energies (28 atoms, 105 k-points, bands at 4 k-points): 15 s on 4 vCPUs (Intel Xeon).", "Our DFT code, r²SCAN DFPT Γ-point phonons, permittivity and Born charges with their ground state (28 atoms, 60 k-points, further k-points of its own for the field's response): 1.7 min on 16 vCPUs (Intel Xeon).", "pydefect, finite-size charge corrections, 12 runs: 2 to 3 s each on 4 vCPUs, summing to 27 s.", "Its runs, timed or not, include those on the perfect crystal, and any on an element, but not those behind its hull of competing phases."]}}